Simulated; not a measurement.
{"material": "amorphous SiO₂/largely crystalline HfO₂ with an oxide layer of 50% Ge and 50% Ra", "family": "dipole layers between amorphous silica and largely crystalline hafnia", "design": {"dopant": "Ra", "codopant": "Ge", "share": 50}, "added_cations_1e14_per_cm2": {"Ge": 3.63, "Ra": 3.63}, "method": "Learned potentials made this structure. NEP89 quenched the two films, and PET-MAD relaxed them, and then, with every mass set to 25 u, melted the middle of the stack at 5000 K, held it at 3200 K for 4.5 ps, cooled it to 1400 K in 9 ps and then to 100 K, and relaxed it. r²SCAN at 500 eV (PAW, Γ point, dipole correction) then relaxed it for up to 12 steps, towards 0.12 eV/Å. Atoms tagged 0 stayed where the potentials put them, and those tagged 2 moved as one body. The undoped stacks' and crystalline oxides' values were calculated beforehand in the DFT code, with the same PAW files. A threshold shift is the vacuum step of a blank, which is the same stack with a layer of HfO₂, less this stack's.", "check_against_measurements": "This method missed its check: for six elements, differences between mean shifts were 0.32 V off, where 0.25 was allowed and predicting no change gives 0.44. That supports a large change's direction, and not its size. The other quantities are unchecked. No measured shift was compared for Ge. No measured shift was compared for Ra.", "limits": "There is no silicon channel, gate metal or fixed charge, and the layer was put at the interface by hand. The potentials have no explicit long-range electrostatics. PET-MAD's energies favour large dipoles more than r²SCAN's do, so it probably exaggerates differences between layers. The slab's free faces can set its gap. The melt's height is fixed by an assumed volume for each oxide, which the added thickness mostly repeats.", "note": "This is one small glass. Its step scatters from glass to glass by 0.6 to 1.2 V, depending on the layer, so only the mean of many is a prediction. A state's shares are as the DFT code divides it among the atoms, and another division would give other shares.", "zero_of_the_shifts": "The blank only adds HfO₂ to HfO₂, which should shift nothing, yet its vacuum step lies 0.26 ± 0.05 V from that of the stack with no layer, for an unknown cause. So the zero of these shifts is unsure by about that much, and those from the blank were mostly more negative than the measured ones.", "threshold_shift_of_all_cells_V": {"mean": -0.895, "standard_error": 0.082, "cells": 118, "mean_from_the_stack_with_no_layer": -0.644}, "left_out_of_the_mean_because": "the gap was under 0.2 eV", "r2SCAN": {"vacuum_step_hafnia_less_silica_eV": -0.032, "slab_gap_eV": 0.028, "highest_filled_state_shares": {"O": 0.89, "Si": 0.0, "Hf": 0.04, "Ge": 0.06, "Ra": 0.0}, "lowest_empty_state_shares": {"O": 0.68, "Si": 0.02, "Hf": 0.02, "Ge": 0.28, "Ra": 0.0}, "threshold_shift_V": -1.587, "largest_force_left_eV_per_angstrom": 0.449, "dopants": {"Ge": {"effective_coordination_number": 3.65, "oxygen_bond_angstrom": 1.761, "share_of_its_oxygens_on_Si": 0.71, "share_of_its_oxygens_on_Hf": 0.21}, "Ra": {"effective_coordination_number": 6.07, "oxygen_bond_angstrom": 2.823, "share_of_its_oxygens_on_Si": 0.42, "share_of_its_oxygens_on_Hf": 0.62}}, "Si_O_Si_bridges": 41, "oxygens_on_one_Si": 14, "O_O_bonds": 0}, "structure_from_the_learned_potentials": {"cell_angstrom": [10.5, 10.5, 30.0], "elements": "O O O O O O Si Si O Si Si O Si Si O O O Si O O O O O Si O Si O O O O O O Si O O Si Si Si O Si O O O O Si O O O Si O O Si Si Si O Si O O O Si O Si O O O Si O O O Si O O O Hf O Hf O O Hf O O O O O Hf Hf O O O O O O Hf O Hf O O O O Hf O O O O O O Hf Hf Hf Hf O O Hf O O O Hf Hf O O O Hf O O O Hf Hf Hf O Hf O O O Hf Hf O O Hf O O O O O Hf O O O Ge O Ge O O O Ge O Ra O O Ra Ra O Ra O Ge", "tags": "01001011010111000000111110000110010111011001010100001110001000111111111121122112221212221211211211112221111212112222212221212222212112111211211111111111111111111111", "positions_angstrom": [[6.141, 8.973, 7.486], [9.228, 10.15, 13.755], [9.391, 1.949, 9.246], [10.166, 5.298, 6.44], [0.751, 7.573, 9.951], [6.963, 2.756, 8.598], [8.351, 3.194, 9.355], [0.943, 7.923, 15.14], [1.742, 6.793, 5.668], [4.382, 8.841, 10.72], [8.683, 5.002, 7.046], [9.268, 0.465, 11.278], [10.397, 3.44, 13.429], [6.463, 0.068, 15.613], [5.403, 3.307, 6.64], [3.148, 7.397, 7.844], [1.824, 9.548, 8.169], [3.17, 6.574, 6.44], [3.683, 3.306, 8.618], [4.172, 9.455, 9.235], [5.62, 9.437, 11.579], [0.667, 3.542, 14.82], [9.46, 6.962, 12.039], [3.862, 3.226, 10.216], [4.655, 7.291, 10.386], [0.199, 6.823, 6.19], [8.494, 9.266, 6.762], [4.538, 7.1, 5.711], [6.724, 8.22, 5.19], [5.31, 2.724, 10.753], [1.831, 0.675, 12.836], [7.877, 6.436, 6.824], [0.592, 8.653, 8.756], [2.811, 2.204, 10.859], [10.077, 9.801, 9.239], [9.068, 0.424, 9.694], [0.448, 7.426, 11.538], [5.892, 10.362, 12.873], [7.638, 0.006, 9.0], [9.207, 6.337, 13.554], [6.086, 9.574, 14.303], [3.407, 5.007, 6.691], [8.854, 4.558, 8.619], [1.586, 6.494, 12.181], [5.357, 8.448, 6.129], [9.425, 4.721, 13.29], [4.016, 9.436, 6.471], [7.16, 0.79, 12.536], [8.147, 7.855, 5.98], [7.968, 3.675, 6.36], [6.979, 1.038, 6.652], [7.304, 10.127, 7.473], [1.874, 9.575, 12.635], [5.014, 5.769, 10.1], [9.279, 2.214, 13.374], [4.506, 4.257, 7.607], [0.11, 7.644, 7.592], [5.345, 5.358, 8.52], [7.92, 6.505, 14.453], [3.329, 9.028, 7.919], [9.567, 7.525, 5.212], [6.842, 2.643, 6.988], [8.055, 3.336, 10.949], [0.0, 6.886, 14.416], [3.116, 9.126, 11.697], [8.76, 0.823, 12.736], [3.768, 4.821, 10.632], [2.767, 5.433, 14.442], [6.29, 5.395, 11.032], [2.24, 2.193, 12.376], [0.539, 8.994, 12.006], [1.926, 8.852, 14.128], [10.285, 3.661, 24.808], [2.769, 6.896, 17.977], [8.502, 8.288, 18.919], [10.283, 10.352, 23.282], [5.033, 9.233, 22.995], [6.652, 5.393, 21.082], [4.875, 6.703, 20.75], [5.032, 6.511, 22.796], [5.034, 3.982, 22.986], [6.781, 3.662, 24.805], [3.348, 5.071, 21.148], [8.533, 9.237, 22.99], [8.673, 1.302, 20.586], [6.783, 5.1, 23.276], [10.286, 6.468, 24.748], [10.281, 1.218, 24.759], [4.812, 5.694, 19.024], [1.532, 9.232, 22.991], [8.487, 5.595, 19.254], [1.106, 7.861, 18.78], [1.532, 7.759, 24.379], [3.147, 0.083, 21.172], [3.324, 4.104, 19.307], [8.534, 3.987, 22.994], [9.264, 0.59, 18.785], [0.024, 8.997, 16.002], [6.392, 7.933, 20.463], [8.224, 7.052, 20.597], [5.041, 1.261, 22.798], [8.533, 6.514, 22.793], [3.28, 8.908, 24.81], [4.506, 3.06, 15.586], [10.411, 2.54, 20.681], [4.669, 0.88, 13.217], [2.617, 3.824, 15.583], [1.533, 2.513, 24.384], [9.958, 4.211, 19.631], [5.032, 7.761, 24.382], [8.038, 3.024, 19.733], [2.982, 4.848, 17.335], [10.285, 5.098, 23.276], [3.284, 6.465, 24.752], [1.538, 6.509, 22.794], [10.281, 8.909, 24.806], [3.283, 10.346, 23.281], [10.195, 9.232, 19.301], [6.782, 6.468, 24.75], [6.783, 8.91, 24.808], [8.534, 1.266, 22.798], [1.559, 1.111, 20.674], [1.535, 3.98, 22.99], [7.106, 0.196, 21.101], [3.284, 3.659, 24.807], [3.284, 5.098, 23.277], [8.532, 7.764, 24.378], [5.035, 2.514, 24.38], [3.286, 1.217, 24.751], [6.561, 4.33, 19.234], [1.529, 1.259, 22.801], [10.118, 7.915, 20.899], [9.969, 1.227, 16.084], [6.783, 10.352, 23.283], [0.534, 1.728, 17.717], [10.28, 5.372, 21.25], [1.947, 7.375, 16.227], [8.534, 2.514, 24.385], [3.145, 7.545, 20.21], [2.169, 2.489, 19.348], [6.788, 1.219, 24.759], [5.024, 3.028, 19.355], [2.098, 2.043, 16.588], [1.289, 6.757, 20.69], [3.226, 2.883, 13.464], [6.17, 3.548, 13.275], [6.783, 4.748, 17.364], [3.232, 6.294, 12.991], [6.572, 1.567, 15.019], [6.48, 3.74, 11.574], [5.471, 10.428, 16.828], [7.86, 9.916, 16.167], [4.213, 8.088, 17.6], [9.423, 10.236, 15.474], [1.403, 5.292, 19.307], [5.192, 0.071, 19.583], [0.912, 3.108, 12.224], [10.325, 10.466, 21.1], [8.226, 3.59, 15.776], [3.064, 10.142, 16.31], [1.316, 0.121, 18.811], [6.77, 7.332, 16.896], [10.197, 3.5, 17.784], [5.031, 2.417, 14.08]]}, "structure_after_r2SCAN": {"cell_angstrom": [10.5, 10.5, 30.0], "elements": "O O O O O O Si Si O Si Si O Si Si O O O Si O O O O O Si O Si O O O O O O Si O O Si Si Si O Si O O O O Si O O O Si O O Si Si Si O Si O O O Si O Si O O O Si O O O Si O O O Hf O Hf O O Hf O O O O O Hf Hf O O O O O O Hf O Hf O O O O Hf O O O O O O Hf Hf Hf Hf O O Hf O O O Hf Hf O O O Hf O O O Hf Hf Hf O Hf O O O Hf Hf O O Hf O O O O O Hf O O O Ge O Ge O O O Ge O Ra O O Ra Ra O Ra O Ge", "tags": "01001011010111000000111110000110010111011001010100001110001000111111111121122112221212221211211211112221111212112222212221212222212112111211211111111111111111111111", "positions_angstrom": [[6.141, 8.973, 7.486], [9.178, 10.264, 13.786], [9.391, 1.949, 9.246], [10.166, 5.298, 6.44], [0.782, 7.605, 9.976], [6.963, 2.756, 8.598], [8.343, 3.194, 9.365], [0.932, 8.079, 15.192], [1.742, 6.793, 5.668], [4.396, 8.864, 10.733], [8.683, 5.002, 7.046], [9.231, 0.471, 11.296], [10.359, 3.473, 13.467], [6.303, 0.099, 15.593], [5.403, 3.307, 6.64], [3.148, 7.397, 7.844], [1.824, 9.548, 8.169], [3.17, 6.574, 6.44], [3.683, 3.306, 8.618], [4.172, 9.455, 9.235], [5.644, 9.524, 11.517], [0.661, 3.573, 14.845], [9.468, 7.021, 12.057], [3.82, 3.2, 10.207], [4.623, 7.283, 10.461], [0.199, 6.823, 6.19], [8.494, 9.266, 6.762], [4.538, 7.1, 5.711], [6.724, 8.22, 5.19], [5.258, 2.712, 10.758], [1.866, 0.739, 12.82], [7.877, 6.436, 6.824], [0.592, 8.653, 8.756], [2.68, 2.195, 10.713], [10.077, 9.801, 9.239], [9.064, 0.425, 9.706], [0.445, 7.46, 11.552], [5.847, 10.466, 12.823], [7.638, 0.006, 9.0], [9.249, 6.412, 13.602], [6.038, 9.669, 14.223], [3.407, 5.007, 6.691], [8.854, 4.558, 8.619], [1.531, 6.361, 12.117], [5.357, 8.448, 6.129], [9.499, 4.812, 13.298], [4.016, 9.436, 6.471], [7.107, 0.938, 12.529], [8.147, 7.855, 5.98], [7.968, 3.675, 6.36], [6.979, 1.038, 6.652], [7.304, 10.127, 7.473], [1.952, 9.619, 12.718], [5.002, 5.774, 10.101], [9.216, 2.296, 13.389], [4.506, 4.257, 7.607], [0.11, 7.644, 7.592], [5.345, 5.358, 8.52], [7.986, 6.532, 14.526], [3.329, 9.028, 7.919], [9.567, 7.525, 5.212], [6.842, 2.643, 6.988], [8.008, 3.338, 10.953], [0.09, 7.013, 14.374], [3.162, 9.106, 11.763], [8.708, 0.903, 12.742], [3.721, 4.825, 10.602], [2.771, 5.492, 14.588], [6.24, 5.366, 11.052], [2.212, 2.236, 12.267], [0.632, 8.981, 12.09], [1.995, 8.975, 14.23], [9.873, 3.95, 25.074], [2.382, 7.114, 18.249], [8.169, 8.544, 19.19], [9.871, 10.64, 23.549], [4.621, 9.522, 23.261], [6.258, 5.653, 21.343], [4.507, 6.953, 21.012], [4.62, 6.8, 23.062], [4.622, 4.27, 23.252], [6.369, 3.951, 25.071], [2.978, 5.314, 21.42], [8.121, 9.525, 23.256], [8.25, 1.56, 20.859], [6.371, 5.389, 23.542], [9.874, 6.756, 25.014], [9.869, 1.507, 25.026], [4.398, 5.955, 19.266], [1.12, 9.52, 23.257], [8.059, 5.864, 19.482], [0.751, 8.126, 19.018], [1.12, 8.048, 24.646], [2.742, 0.392, 21.456], [2.931, 4.337, 19.591], [8.122, 4.275, 23.26], [8.898, 0.858, 19.035], [-0.009, 9.189, 15.961], [6.017, 8.181, 20.681], [7.848, 7.293, 20.858], [4.629, 1.549, 23.065], [8.121, 6.802, 23.059], [2.868, 9.196, 25.076], [4.053, 2.883, 15.523], [9.969, 2.802, 20.96], [4.586, 0.96, 13.098], [2.366, 3.876, 15.956], [1.121, 2.801, 24.65], [9.498, 4.439, 19.879], [4.62, 8.049, 24.648], [7.646, 3.304, 20.023], [2.662, 5.003, 17.563], [9.873, 5.387, 23.542], [2.872, 6.754, 25.018], [1.126, 6.797, 23.06], [9.869, 9.197, 25.073], [2.871, 10.634, 23.548], [9.842, 9.484, 19.598], [6.37, 6.757, 25.017], [6.371, 9.198, 25.074], [8.122, 1.555, 23.065], [1.143, 1.399, 20.954], [1.123, 4.268, 23.256], [6.689, 0.468, 21.384], [2.872, 3.948, 25.073], [2.872, 5.386, 23.543], [8.12, 8.052, 24.644], [4.623, 2.803, 24.647], [2.874, 1.506, 25.017], [6.148, 4.559, 19.449], [1.117, 1.548, 23.068], [9.753, 8.182, 21.179], [9.761, 1.368, 16.24], [6.371, 10.64, 23.55], [0.084, 1.941, 17.993], [9.883, 5.63, 21.469], [1.825, 7.502, 16.369], [8.121, 2.802, 24.651], [2.756, 7.836, 20.645], [1.699, 2.804, 19.661], [6.376, 1.508, 25.025], [4.624, 3.261, 19.58], [1.77, 2.288, 16.976], [0.911, 7.021, 20.965], [3.314, 3.125, 13.073], [6.065, 3.614, 13.312], [6.411, 4.882, 17.576], [2.922, 5.602, 12.886], [6.317, 1.65, 15.084], [6.43, 3.71, 11.607], [5.312, 10.258, 16.77], [7.739, 10.008, 16.149], [3.754, 8.436, 18.12], [9.307, 10.382, 15.518], [1.126, 5.619, 19.528], [4.737, 0.166, 19.821], [0.87, 3.145, 12.243], [9.906, 10.743, 21.369], [7.938, 3.916, 15.798], [2.801, 10.398, 16.574], [0.918, 0.392, 19.101], [6.424, 7.615, 17.294], [9.81, 3.74, 18.031], [4.887, 2.449, 14.056]]}, "run_times": ["melt and quench of 2 cells with the learned potential PET-MAD, 64 runs (164 atoms): 2,034 to 4,594 s each on 4 vCPUs (AMD EPYC, Intel Xeon).", "r²SCAN relaxation, 128 runs (164 atoms): 271 to 3,019 s each on 16 vCPUs (AMD EPYC, Intel Xeon).", "HSE06 single point, 4 runs (164 atoms): 438 to 837 s each on 16 vCPUs (AMD EPYC, Intel Xeon)."]}